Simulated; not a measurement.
{"formula": "La2Ti2O7", "space_group": "P2_1", "property": "an insulator's quasiparticle gap, as photoemission measures it", "method": {"name": "G₀W₀, starting from the crystal as relaxed in r²SCAN", "program": "dft", "settings": {"start": "r²SCAN"}, "as_run": ["G₀W₀ from r²SCAN, by the DFT code, on the structure that r²SCAN relaxed in the DFT code, with the screening's full dependence on frequency and without spin–orbit coupling or phonons. G₀W₀'s gap includes the effect of the self-energy's off-diagonal terms."], "by_quantity": ["band gap, least direct gap: G₀W₀ from r²SCAN"], "in_general": "One step of many-body perturbation theory corrects a starting functional's band edges for screened exchange and correlation. Excitons, phonons and spin–orbit coupling, which usually lower absorption edges, are left out. Started from r²SCAN it averaged 0.1 eV above 24 simple solids' measured gaps, and started from HSE06 0.3, scattering by 0.2. Those tests extrapolated the basis, where this calculation takes the DFT code's correction for it, and their errors needn't hold where compact d or f levels form a band edge. None of these tests had the self-energy's off-diagonal terms. The DFT code calculates the quasiparticle levels. Our own scripts extrapolate them in k-points, apply the DFT code's correction for the incomplete basis and the effect of its off-diagonal terms, interpolate the corrections onto the crystal's denser bands, and for heavy atoms may estimate spin–orbit coupling from its effect in r²SCAN."}, "caution": "Some of these results are doubtful; see the notes after them.", "values": {"band_gap_by_G₀W₀_from_r²SCAN_in_eV": 4.61, "least_direct_gap_by_G₀W₀_from_r²SCAN_in_eV": 4.63, "excess_of_the_least_direct_gap_over_the_band_gap_by_G₀W₀_from_r²SCAN_in_eV": 0.02}, "structure": {"cell": {"a": 7.784, "b": 5.564, "c": 13.078, "beta": 98.57}, "sites": [["La", "2a", 0.1474, 0, 0.0819], ["La", "2a", 0.2267, 0.5906, 0.4026], ["La", "2a", 0.2792, 0.0963, 0.6148], ["La", "2a", 0.3505, 0.5429, 0.8894], ["Ti", "2a", 0.0318, 0.5845, 0.6193], ["Ti", "2a", 0.0775, 0.0533, 0.8225], ["Ti", "2a", 0.4168, 0.5491, 0.1741], ["Ti", "2a", 0.4726, 0.0858, 0.379], ["O", "2a", 0.0334, 0.3308, 0.5178], ["O", "2a", 0.0297, 0.8959, 0.686], ["O", "2a", 0.0864, 0.7929, 0.9076], ["O", "2a", 0.1033, 0.3861, 0.7266], ["O", "2a", 0.1216, 0.2734, 0.9303], ["O", "2a", 0.1741, 0.6319, 0.1952], ["O", "2a", 0.2233, 0.0508, 0.3924], ["O", "2a", 0.2733, 0.6612, 0.5932], ["O", "2a", 0.3274, 0.0217, 0.8084], ["O", "2a", 0.3834, 0.2782, 0.1028], ["O", "2a", 0.4033, 0.7633, 0.0611], ["O", "2a", 0.4381, 0.4001, 0.3154], ["O", "2a", 0.476, 0.3302, 0.5197], ["O", "2a", 0.4897, 0.8919, 0.2704]], "relaxed_in": "r²SCAN", "starting_structure": "a measured one from the Crystallography Open Database"}, "notes_on_the_results": {"notes": ["G₀W₀ from r²SCAN, by the DFT code, on the structure that r²SCAN relaxed in the DFT code, with the screening's full dependence on frequency and without spin–orbit coupling or phonons. G₀W₀'s gap includes the effect of the self-energy's off-diagonal terms.", "Band gap by G₀W₀: 4.61 eV, indirect, from a point near k = (0, 0.18, 0) to Γ. At their nearest, the two edges' k-points lie 0.20 Å⁻¹ apart. The least direct gap is 4.63 eV, at Γ. Other k-points, in another valley or along a flat band, lie so near an edge in energy that whether the gap is direct is too close to tell. Taken at face value, the valence band is 0.04 eV lower at a point near k = (0, 0.25, 0.5) than at a point near k = (0, 0.18, 0). Here k is in the reciprocal axes of the conventional cell.", "In r²SCAN, G₀W₀'s two edge states lie 3.31 eV apart. With bare exact exchange in place of r²SCAN's exchange and correlation they would lie 15.4 eV apart, so screening and the bands' mixing together take back 10.8 eV. The quasiparticles' weights Z are 0.75 at the top and 0.75 at the bottom.", "Convergence: 12 k-points, with the screening and the empty bands cut off at 100 eV, give an unconverged 4.68 eV between the two states that form the edges once the basis is corrected, but before the bands mix. Extrapolating the mesh, from 4 and 12 points, changes that by −0.01 eV. The DFT code's own correction for the incomplete basis, taken from two further runs on that finer mesh, one without it and one with it and with the program's own choice of bands and screening cutoff, changes it by −0.04 eV. The self-energy's off-diagonal terms, which let the bands mix, are from one more run on that mesh, with more bands, and change the gap by −0.03 eV. An edge lies between the mesh's points, where the correction is interpolated. The numerical error is about ±0.26 eV, mostly from the basis. That error's share from the basis isn't measured for this crystal, but is taken as 40% of the correction, and at least 0.25 eV. That of the mixing is taken as 1% of the gap.", "r²SCAN can mix the empty f levels of La with the d levels, which the off-diagonal terms can undo. The weights Z, the gaps between the same states and any remark on the bands' order are for the states before they mix. The compact d and f levels of La and Ti converge very slowly with the basis in GW, so where they form a band edge, the gap rests on the DFT code's correction for that basis, and may be off by a few tenths of an eV. But its accuracy isn't established for Ti, where the error may be larger. Spin–orbit coupling changes r²SCAN's gap by under 0.02 eV.", "The self-energy's off-diagonal terms, which G₀W₀ usually leaves out, are included here. They change its band gap by −0.03 eV, and that figure may be off by an amount that isn't measured for this crystal."], "on_the_method": {"caveats": ["r²SCAN can mix the empty f levels of La with the d levels, which the off-diagonal terms can undo. The weights Z, the gaps between the same states and any remark on the bands' order are for the states before they mix. The compact d and f levels of La and Ti converge very slowly with the basis in GW, so where they form a band edge, the gap rests on the DFT code's correction for that basis, and may be off by a few tenths of an eV. But its accuracy isn't established for Ti, where the error may be larger.", "The self-energy's off-diagonal terms, which G₀W₀ usually leaves out, are included here. They change its band gap by −0.03 eV, and that figure may be off by an amount that isn't measured for this crystal.", "An edge lies between the mesh's points, where the correction is interpolated. The numerical error is about ±0.26 eV, mostly from the basis. That error's share from the basis isn't measured for this crystal, but is taken as 40% of the correction, and at least 0.25 eV. That of the mixing is taken as 1% of the gap."], "uncertainty_of_the_calculation": {"band gap": "0.26 eV"}}}, "run_times": {"this_calculation": ["G₀W₀@r²SCAN quasiparticle energies with their ground state (44 atoms, 4 k-points, 1,448 bands, 100 eV screening cutoff): 2.3 min on 16 vCPUs (Intel Xeon).", "G₀W₀@r²SCAN quasiparticle energies with their ground state (44 atoms, 12 k-points, 1,448 bands, 100 eV screening cutoff): 3.4 min on 60 vCPUs (AMD EPYC).", "G₀W₀@r²SCAN quasiparticle energies without the basis correction, with their ground state (44 atoms, 12 k-points, 1,448 bands, 100 eV screening cutoff): 3.6 min on 16 vCPUs (Intel Xeon).", "G₀W₀@r²SCAN quasiparticle energies with the basis correction, with their ground state (44 atoms, 12 k-points, 1,056 bands, 101 eV screening cutoff): 5.2 min on 16 vCPUs (Intel Xeon).", "G₀W₀@r²SCAN quasiparticle energies with the basis correction and off-diagonal terms, with their ground state (44 atoms, 12 k-points, 1,299 bands, 101 eV screening cutoff): 91 min on 16 vCPUs (Intel Xeon).", "r²SCAN single point with band energies, 2 runs (44 atoms, 18 k-points): 14 s (bands at 2 k-points) and 38 s (bands at 4 k-points) on 16 vCPUs (Intel Xeon).", "r²SCAN+SOC single point with band energies (44 atoms, 18 k-points, with a search for the band edges over many further k-points): 2.4 min on 16 vCPUs (AMD EPYC).", "Together these used 32 vCPU-hours."]}}